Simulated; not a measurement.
{"property": "capture of carriers at a defect's level", "host": "4H-SiC", "formula": "SiC", "space_group": "P6_3mc", "defect": "an interstitial F next to an interstitial O", "symbol": "F_i–O_i", "level": "(0/-1)", "series": ["Capture at the levels of F_i–O_i in 4H-SiC", "Capture at the (0/-1) level of F_i in 4H-SiC, alone and with a neighbouring defect", "Capture at the (0/-1) level of O_i in 4H-SiC, alone and with a neighbouring defect"], "method": "Every value is calculated by DFT, and not measured, in our plane-wave PAW DFT code. Each is under its method's name: the screened hybrid HSE06; DD-r²SCAN, which is r²SCAN with a share of 1/ε∞ = 0.151 of unscreened exact exchange; the middle-range hybrid HISS; or plain r²SCAN, whose gap is too narrow. The cell has 160 sites, on r²SCAN's lattice, with a shifted 2×2×2 k-mesh and smooth cutoffs centred on 510 eV (HSE06 and HISS) and 570 eV (DD-r²SCAN and r²SCAN). Each charge's start came from a search of many sites, shapes and spins in r²SCAN and HSE06, on an earlier build. HSE06 relaxed those starts. To find two states that a downhill path joins, one charge's structure is then given the other charge and relaxed. Each method relaxed both states at those spins, and followed each along the line through the minima, with closed shells kept unpolarised. Lower electronic states were searched for at both minima's structures, and not at the other points. The points take a looser SCF tolerance than the default, which moved a test's energy by under 0.2 meV. Where the carrier leaves its orbital on the defect, the difference of the two curves is extended as a straight line. Levels have Kumagai and Oba's correction (Phys. Rev. B 89, 195205), and count from that method's own band edges. The ions beyond the cell are added, as a second vibration that a point charge displaces, to the relaxation energies, Huang–Rhys factors, light, barriers and cross-sections. Cross-sections follow Alkauskas, Yan and Van de Walle (Phys. Rev. B 90, 075202), on each method's anharmonic curves. All take HSE06's electron–phonon coupling with the bands within 26 meV of the edge, uncorrected for the cell's charge, and a point charge's Sommerfeld factor at HSE06's harmonic mean mass. That analysis is by our own code. There is no spin–orbit coupling, dispersion term, vibrational entropy or narrowing of the gap by vibrations.", "lab_check": {"result": "This kind missed most of the marks that were set before it was compared with measurements. Only its levels passed. The figures are HSE06's, mostly for Si, Ge and GaN, and no gate oxide or silicon nitride was checked.", "levels": "Passed in HSE06 and DD-r²SCAN, and missed in the other two. 55 of 57 were found, and missed by 0.13 eV on average (10% of the gap), and by up to 0.67. DD-r²SCAN's missed by 0.13, HISS's by 0.18 and r²SCAN's by 0.28. Differences within a host missed by 0.14 eV, which is 90% of their mean size, though those over 0.2 eV had the right sign in 93% of pairs. The only three in oxides (Ga₂O₃ and ZnO) were all about 0.4 eV too shallow (34 to 71% of their depth). HSE06's gaps of GaN and AlN are 8% too narrow, and the other hybrids' 5 to 16% too wide. Oxides' gaps may be further off.", "relaxation_energies": "Missed. 20 were too large by 0.17 eV on average (53% of the measured mean), as an offset and not a factor, and the other hybrids' were larger still. In GaN about 0.07 eV of that comes from how the measured ones are defined. Changes within a host were good to 28%, and those over 0.1 eV had the right sign in 96% of pairs. Ten phonon energies were 37% too low, largely as they leave out the ions beyond the cell.", "light": "Missed. All 16 energies were too low, by 0.45 eV on average (17%; DD-r²SCAN's missed by 12% and HISS's by 11%) and by up to 1.3 in ZnO, though changes over 0.2 eV within a host all had the right sign. Ten widths in GaN were within 11% on average, but their order was unreliable.", "cross_sections": "Missed badly. 30 of 44 got a value. The 16 that release under three times their relaxation energy were off by a median factor of 10, and by up to 10⁵. The other 14 were off by a median factor of about 6,000, and by up to 10¹⁰ or more, nearly all too low, as were all 7 at attractive centres.", "barriers": "Missed. The cross-sections' own had a value for only 11, which missed by 0.02 eV on average, or as much as their size. Of the 16 classical barriers on the curves, 8 were under 0.1 eV, and the rest were 0.12 to 2.3 eV. So a high barrier or a small cross-section here doesn't show that the real capture is slow."}, "known_error": "A random sample, of 69 levels of 25 defects, was repeated in HSE06 in a cell about twice as large, at one k-point. In gaps over 2 eV the levels moved by 0.3% of the gap on average, the relaxation energies by 1.5% of their mean and the barriers by 5% of theirs. In narrower gaps those were 1.3%, 7% and 27%, the last mostly in a few cases. Cross-sections typically moved under twofold, but at worst by over 10⁵ (in Ge). By the later, fuller set of those repeats, about one in nine distances between the minima, and one in seven Huang–Rhys factors, moved by 10% or more. Searching 26 crossings in all coordinates changed their barriers by about 20% of their mean, and lowered 5 by over 0.1 eV. In a small cell, VASP's HSE06 repeated 172 sums of the two relaxation energies to 0.3% of their mean in the wider gaps, and to 0.5% in the narrower. In one more it ended in another electronic state, and was 55% higher. A barrier that rests on an extended curve is rough. Searching 61 defects again, with three times the random moves, found a lower state at 7 of their 183 stable charges (4%).", "definitions": "Q is the mass-weighted distance along the straight line from the higher charge's minimum (x = 0) to the lower's (x = 1). A charge's relaxation energy is its energy at the other's structure above its own minimum. Its phonon energy is from the cell's curvature along Q about that minimum, and its Huang–Rhys factor counts the phonons in its relaxation. A barrier on the curves is the least classical energy at which the two states meet, with the carrier at its band's edge. Tunnelling or a crossing off the line can make a real activation energy far lower, and a repulsive centre's field adds to it. Marcus's is (released − λ)²/4λ, for the mean relaxation energy λ, where the two are within twofold. A capture is inverted if it releases more than the final charge's relaxation energy. Light's energies are vertical ones, between the level and that band's edge. They're given where they lie in the gap and both charges keep the carrier on the defect, and don't show that it glows. A width is at half height, for a Gaussian. It takes one vibration along the line for all those in the cell, and so is narrower than they would give wherever soft and stiff ones both take part. A cross-section is for direct capture by many phonons alone, into one final structure, and is the coefficient over √(3kT/m), with the density-of-states mass. It leaves out capture through excited or hydrogen-like states, other vibrations, Auger capture and light, so a real one can be far larger. The carrier is taken to be in its band, though many oxides trap holes by themselves. A host's atom between the sites, with an empty site beside it, has sometimes just swung aside by about 1 Å, with its bonds whole. A small v is a vacancy.", "notes_with_values_in_HSE06_unless_they_name_another_method": ["Some of these results are doubtful; see the notes after them."], "band_gap_eV": {"HSE06": 3.14, "DD-r²SCAN": 3.5, "HISS": 3.68, "r²SCAN": 2.61}, "level_above_valence_band_eV": {"HSE06": 0.72, "DD-r²SCAN": 0.92, "HISS": 1.04, "r²SCAN": 0.4}, "distance_between_the_minima_u½Å": {"HSE06": 2.25, "DD-r²SCAN": 2.28, "HISS": 2.43, "r²SCAN": 2.17}, "longest_move_of_an_atom_Å": {"HSE06": 0.22, "DD-r²SCAN": 0.23, "HISS": 0.25, "r²SCAN": 0.21}, "part_of_each_relaxation_energy_from_ions_beyond_the_cell_eV": 0.09, "states": [{"charge": 0, "net_spin_μB": 1, "structure_in_HSE06": "One O lies 0.84 Å from a 4-fold site of C, with 1 C at 1.39 Å and 2 Si at 1.75 to 1.76 Å. One F lies between the sites, with 3 Si at 1.79 to 2.07 Å, 3 C at 2.09 to 2.30 Å and 1 O at 2.20 Å. Those two atoms are 2.20 Å apart. Of the host's other atoms, these have drawn apart: Si–C from 1.90 to 2.72 Å.", "relaxation_is_a_rough_one_from_an_extended_curve_in": "HSE06, DD-r²SCAN, HISS and r²SCAN", "relaxation_energy_eV": {"HSE06": 0.97, "DD-r²SCAN": 1.03, "HISS": 1.22, "r²SCAN": 0.93}, "phonon_energy_meV": {"HSE06": 36, "DD-r²SCAN": 38, "HISS": 38, "r²SCAN": 36}, "Huang_Rhys_factor": {"HSE06": 25.0, "DD-r²SCAN": 26.0, "HISS": 30.0, "r²SCAN": 24.0}}, {"charge": -1, "net_spin_μB": 0, "structure_in_HSE06": "One O lies 0.98 Å from a 4-fold site of C, with 1 C at 1.42 Å and 2 Si at 1.63 to 1.92 Å. One F lies between the sites, with 3 Si at 1.86 to 1.98 Å, 1 O at 2.21 Å and 5 C at 2.29 to 2.33 Å. Those two atoms are 2.21 Å apart. Of the host's other atoms, these have drawn apart: Si–C from 1.90 to 2.76 Å.", "relaxation_energy_eV": {"HSE06": 1.56, "DD-r²SCAN": 1.62, "HISS": 1.83, "r²SCAN": 1.46}, "phonon_energy_meV": {"HSE06": 61, "DD-r²SCAN": 63, "HISS": 64, "r²SCAN": 61}, "Huang_Rhys_factor": {"HSE06": 25.0, "DD-r²SCAN": 25.0, "HISS": 28.0, "r²SCAN": 23.0}}], "electron_capture": {"reaction": "F_i–O_i(0) + e⁻ → F_i–O_i(-1)", "centre": "neutral", "energy_released_eV": {"HSE06": 2.42, "DD-r²SCAN": 2.58, "HISS": 2.64, "r²SCAN": 2.2}, "Marcus's_barrier_eV": {"HSE06": 0.27, "DD-r²SCAN": 0.3, "HISS": 0.2, "r²SCAN": 0.21}, "emitted_light_eV": {"HSE06": 0.87, "DD-r²SCAN": 0.96, "HISS": 0.81, "r²SCAN": 0.74}, "its_width_at_0_K_eV": {"HSE06": 0.62, "DD-r²SCAN": 0.63, "HISS": 0.64}, "direct_multiphonon_cross_section_at_300_K_cm²": {"HSE06": 1.1e-16, "DD-r²SCAN": 5.3e-17, "HISS": 1.5e-16, "r²SCAN": 2.2e-16}, "its_range_among_the_hybrids_in_decades": 0.5, "in_HSE06": {"coupling_eV_per_u½Å": 0.093, "coupling_taken_at": "F_i–O_i(0)", "Sommerfeld_factor_at_300_K": 1.0, "coefficient_at_300_K_cm³_per_s": 2.1e-09, "cross_section_cm²": {"150 K": 5.1e-17, "450 K": 2.1e-16}, "its_activation_energy_near_300_K_eV": 0.04}}, "hole_capture": {"reaction": "F_i–O_i(-1) + h⁺ → F_i–O_i(0)", "centre": "attractive", "energy_released_eV": {"HSE06": 0.72, "DD-r²SCAN": 0.92, "HISS": 1.04, "r²SCAN": 0.4}, "barrier_rests_on_an_extended_curve_in": "HSE06, DD-r²SCAN, HISS and r²SCAN", "barrier_on_the_curves_eV": {"HSE06": 0.02, "DD-r²SCAN": 0.0, "HISS": 0.01}, "Marcus's_barrier_eV": {"HSE06": 0.06, "DD-r²SCAN": 0.03, "HISS": 0.04, "r²SCAN": 0.13}, "absorbed_light_that_frees_the_carrier_eV": {"HSE06": 2.28, "DD-r²SCAN": 2.54, "HISS": 2.87, "r²SCAN": 1.86}, "doubts_on_the_cross_section": "A value over 2.6e-14 cm² passes what s-wave scattering allows at 300 K, so it only shows that the capture is very fast.", "direct_multiphonon_cross_section_at_300_K_cm²": {"HSE06": 1.2e-13, "DD-r²SCAN": 2.1e-13, "HISS": 1.9e-13, "r²SCAN": 7.9e-15}, "its_range_among_the_hybrids_in_decades": 0.2, "in_HSE06": {"coupling_eV_per_u½Å": 0.034, "coupling_taken_at": "F_i–O_i(0)", "Sommerfeld_factor_at_300_K": 13.0, "coefficient_at_300_K_cm³_per_s": 1.1e-06, "cross_section_cm²": {"150 K": 2.5e-13, "450 K": 7.9e-14}, "its_activation_energy_near_300_K_eV": -0.03}}, "agreement_between_methods": {"the_level_lies": {"in the gap's lower half": "HSE06, DD-r²SCAN, HISS and r²SCAN"}, "the_lower_barrier_on_the_curves_is": {"the hole's": "HSE06, DD-r²SCAN and HISS", "neither, within 0.05 eV or both too high": "r²SCAN"}, "the_electron's_capture_is": {"inverted": "HSE06, DD-r²SCAN, HISS and r²SCAN"}, "the_hole's_capture_is": {"not inverted": "HSE06, DD-r²SCAN, HISS and r²SCAN"}, "range_of_λ_among_the_hybrids_as_percent_of_its_mean": 19}, "atoms_in_HSE06": {"orbital_that_takes_the_carrier": "By Löwdin's projections at x = 0.5 and one k-point, which can make like atoms differ, it has 46% on C1 (mostly p), 13% on C7 (mostly p), 8% on O1 (mostly p) and 6% on Si2 (mostly p), and 5% on the half of the atoms that is furthest from the defect.", "bonds_and_near_distances_that_change_most_Å_from_0_to_-1": ["C1–Si2 2.218 → 1.851", "Si2–O1 1.762 → 1.923", "Si1–O1 1.752 → 1.626", "Si4–F1 2.068 → 1.982", "Si3–F1 2.061 → 1.984", "Si5–C7 1.915 → 1.840"], "columns": "atom | place at x = 0, in Å from the defect's middle | move to x = 1, in Å | moments at x = 0 and 1, in μB | Bader charges likewise", "nearest_atoms": ["O1 | 0.01 1.06 0.30 | 0.00 -0.03 -0.22 | 0.08 0.00 | -1.55 -1.49", "F1 | -0.01 -1.06 -0.30 | 0.00 -0.08 -0.05 | 0.04 0.00 | -0.93 -0.95", "C1 | 0.00 0.18 1.38 | 0.00 0.21 -0.04 | 0.48 0.00 | -0.92 -1.56", "Si1 | 0.00 0.41 -1.33 | 0.00 -0.02 -0.09 | 0.02 0.00 | 2.99 3.00", "Si2 | 0.00 2.40 1.45 | 0.00 -0.17 0.14 | 0.05 0.00 | 2.92 2.93", "Si3 | 1.53 -2.21 -1.06 | -0.01 0.00 0.00 | 0.00 0.00 | 2.86 2.87", "Si4 | -1.54 -2.22 -1.06 | 0.02 0.01 0.01 | 0.00 0.00 | 2.86 2.87", "C2 | -1.62 -0.44 -1.82 | -0.01 -0.02 -0.03 | 0.00 0.00 | -2.84 -2.85", "C3 | 1.61 -0.44 -1.82 | 0.01 -0.02 -0.03 | 0.00 0.00 | -2.84 -2.85", "C4 | 1.60 -2.32 0.87 | 0.00 0.02 0.00 | 0.02 0.00 | -2.81 -2.81", "C5 | -1.61 -2.33 0.87 | 0.01 0.03 0.01 | 0.02 0.00 | -2.80 -2.81", "C6 | 0.00 2.24 -1.80 | 0.00 0.01 -0.07 | 0.01 0.00 | -2.84 -2.83", "C7 | 0.00 2.17 3.33 | 0.00 0.08 0.14 | 0.08 0.00 | -2.79 -2.88", "Si5 | 0.00 3.97 3.98 | 0.00 0.03 0.05 | 0.03 0.00 | 2.84 2.87"]}, "curves_in_HSE06": {"columns": "x | Q in u½Å | the cell's energy in eV above its own minimum, of F_i–O_i(0) | of F_i–O_i(-1). Brackets mark a point that the curve leaves out, as one charge's electrons are changing their state there or before it, and a dash one that wasn't obtained.", "points": ["-1.56 | -3.53 | 2.609 | (5.961)", "-1.19 | -2.69 | 1.423 | 4.655", "-0.83 | -1.87 | 0.636 | 3.541", "-0.42 | -0.94 | 0.149 | 2.465", "0.00 | 0.00 | 0.000 | 1.466", "0.25 | 0.56 | 0.050 | 0.924", "0.50 | 1.13 | 0.201 | 0.460", "0.75 | 1.69 | 0.459 | 0.128", "1.00 | 2.25 | (0.663) | 0.000", "1.27 | 2.86 | (0.850) | 0.184", "1.48 | 3.33 | – | 0.628", "1.69 | 3.81 | – | 1.428", "1.90 | 4.28 | – | 2.630"]}, "host_crystal": {"primitive_cell_Å": ["3.0779 0.0000 0.0000", "-1.5390 2.6655 0.0000", "0.0000 0.0000 10.0772"], "supercell_matrix": [[0, 4, 0], [2, -1, -1], [-5, -2, 0]], "nearest_image_Å": 12.3, "means_over_directions_in_r²SCAN": {"optical_permittivity": 6.64, "static_permittivity": 10.0, "mean_longitudinal_optical_phonon_meV": 121}, "masses_of_one_band_and_valley_in_HSE06": {"electron": {"density_of_states": 0.35, "harmonic_mean": 0.34}, "hole": {"density_of_states": 1.6, "harmonic_mean": 0.68}}}, "notes_on_the_results": {"notes_with_values_in_HSE06_unless_they_name_another_method": ["F_i–O_i(0) is never the lowest charge (a negative U), by at least 0.39 eV: +1 and -1 are equal at 1.11 eV from the valence band's edge.", "When the lowest F_i–O_i(-1) was given a hole, a carrier stayed spread over the cell as it relaxed.", "In r²SCAN the curves leave out one or more points at or between the minima, from where the energy or slope breaks from their trend, so barriers beyond that are less sure."]}, "run_times": ["HSE06 relaxation and search for lower electronic states in our DFT code, 4 runs (162 atoms): 26 to 43 s each on one H100.", "HSE06 in our DFT code: both charges' relaxations, the points of both curves, and the searches for lower electronic states (162 atoms): 192 s on one H100.", "HSE06 relaxation of the perfect supercell, and band edges in the primitive cell, in our DFT code (160 atoms): 17 s on one H200.", "HSE06 electron–phonon couplings with the band edges in our DFT code (162 atoms): 101 s on one H100.", "DD-r²SCAN in our DFT code: both charges' relaxations, the points of both curves, and the searches for lower electronic states (162 atoms): 350 s on one H100.", "DD-r²SCAN relaxation of the perfect supercell, and band edges in the primitive cell, in our DFT code (160 atoms): 17 s on one H200.", "HISS in our DFT code: both charges' relaxations, the points of both curves, and the searches for lower electronic states (162 atoms): 253 s on one H100.", "HISS relaxation of the perfect supercell, and band edges in the primitive cell, in our DFT code (160 atoms): 24 s on one H200.", "r²SCAN in our DFT code: both charges' relaxations, the points of both curves, and the searches for lower electronic states (162 atoms): 1,432 s on 32 vCPUs (AMD EPYC 9755).", "r²SCAN relaxation of the perfect supercell, and band edges in the primitive cell, in our DFT code (160 atoms): 28 s on 32 vCPUs (AMD EPYC)."]}